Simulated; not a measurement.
{"defect": "a vacancy of Si", "place": "3.0 Å into the Si from interface 2, the lower (001) face of Si under HfSiO₄", "stack": "HfSiO₄ on Si(001)", "series": ["the Si vacancy in a stack of HfSiO₄ on Si(001), by its depth at interface 2, the lower (001) face of Si under HfSiO₄"], "model": "The clean cell has 234 atoms and is 10.9 × 10.9 Å in the plane. It repeats 17 Å of Si and 16 Å of amorphous HfSiO₄, with no vacuum. The cell is a periodic stack of 17 Å of Si(001), at its own r²SCAN lattice in the plane, and 16 Å of amorphous HfSiO₄, of about 5.5 g/cm³. The channel's two faces have 24 Si–O and 4 Si–H bonds, and 2 Si–Si between their own atoms. The film has just enough oxygen to close every shell. The learned potentials NEP89 and PET-MAD melted the film and cooled it over about 160 ps, with restraints that kept the faces' chosen bonds, the layers and a small dipole, and kept it from crystallising. It was chosen from several such quenches for a clean gap and a weak field in the channel, in r²SCAN. r²SCAN made and undid 24 defects in it, to let it settle, and relaxed its atoms and its period. A real interface has many local structures, and this is only one model.", "method": "Plane-wave PAW DFT in our DFT code, with waves that fade out about a cutoff of 510 eV and end at 561, the one k-point (¼, ¼, ¼) and 0.01 eV of Gaussian smearing. The meta-GGA r²SCAN and the screened hybrid HSE06 each relaxed all the atoms, at a fixed lattice. The learned potential PET-MAD, which knows no charge, relaxed 66 starts near this site and proposed 26 forms. Rough neutral single points, and then the relaxed states' orbitals, suggested which charges could be stable with the Fermi level between about -0.3 and 1.4 eV on HSE06's scale below. No charge past ±4 was tried, nor past ±2 in a cell that differs from the clean one only by an O atom or an added H. r²SCAN relaxed the likeliest forms, and some that were built by rule, with the charge +2, +1, 0, −1, −2, −3 or −4. In each charge that it held, it also relaxed any new form among the lowest two that another learned potential found from those forms and 32 or more distortions. That search had two rounds, whose starts and forms are counted together, repeats included. The second had more and other distortions, and handed up to twice as many forms to r²SCAN. HSE06 relaxed the lowest of them and further starts, with the charge +2, +1, 0, −1, −2 or −3. Each charge's lowest state was then solved again, in every functional, with a free spin and a search for lower electronic states. A charge counts only if it stays at the defect. Its periodic images are removed by this study's own solution of Komsa and Pasquarello's model, with a Gaussian charge and a fitted dipole between layers of calculated permittivity, lined up at the far atoms. As a check, HSE06 relaxed each state again in a cell of twice the area, without that search. A layer's band edges are calculated apart, in the same functional on a k-mesh, and lined up by the potential at its inner atoms. They are the bulk material's, and lack a thin layer's confinement, though a monolayer's are those of the lone sheet. A crystal's have r²SCAN's shift from spin–orbit coupling, which nothing else has, and a glass's lie in the tails of its bands. No energy has vibrations or temperature.", "known_errors": "Against 10 measured levels of dangling bonds at Si and SiC under SiO₂, HSE06 was 0.58 eV off on average (28% of the gap). That failed our check, as it did no better between like cases than predicting no change. On Si its +1/0 levels were on average 0.31 eV too low (28%), and its 0/−1 levels 0.13 eV too high (12%). On SiC those of a C adatom over a second-layer C, which may not be the measured centre, were 2.01 eV too high (62%). Against 46 measured levels of main-group defects in bulk crystals, placed in the middle of such stacks' channels, HSE06 gave a value for 43, and was 0.13 eV off on average (7% of the gap). That missed our marks, but beat predicting no change between like cases. Against 24 measured levels of transition metals placed likewise, HSE06 was 0.18 eV off on average (13% of the gap). That passed our check. Against 9 measured levels in insulators, which are less surely assigned, HSE06 gave a value for 7, and was 0.54 eV off on average (8% of the insulator's calculated gap), mostly too low. That missed our marks, but beat predicting no change between like cases. Against 36 measured valence offsets at insulators, HSE06 was 0.73 eV off on average (36% of their size), mostly too low. That missed our marks, but beat predicting no change between like cases. HSE06's isotropic hyperfine couplings were a median of 22% from 9 measured ones. That missed our marks, but beat predicting no change between like cases. A 4×4 k-mesh moved r²SCAN's formation energies of seven defects by up to 0.03 eV (about 1%) in a stack on Si that is 12 Å wide, and a Si vacancy's by 0.18 eV (about 5%) in one of 11 Å. The search for forms had one round unless the method says two, and it can miss a lower one, above all in a glass. After one round, a harder search put some charge over 0.1 eV lower in r²SCAN in 18 of 70 random defects, by 0.55 eV on average (19% of those formation energies) and up to 1.3. After two, a third round did so in 8 of 50 others, by 0.47 eV on average (23% of those formation energies) and up to 1.0. A state with fewer than two unpaired electrons had our DFT code's light search for lower electronic states, and its standard one lowered none of 180 such states. In 139 defects, VASP's r²SCAN levels on the same structures differed by 0.02 eV on average (0.8% of the first layer's HSE06 gap).", "notes": ["In r²SCAN charge +2 lies 1.66 eV lower, by its relaxation alone, once the defect has moved to a site nearby, which isn't counted here.", "In r²SCAN charge +1 lies 1.09 eV lower, by its relaxation alone, once the defect has moved to a site nearby, which isn't counted here.", "In r²SCAN charge 0 lies 0.28 eV lower, by its relaxation alone, once the defect has moved to a site nearby, which isn't counted here.", "In r²SCAN charge −1 lies 0.21 eV lower, by its relaxation alone, once the defect has moved to a site nearby, which isn't counted here.", "In charge −1 the atoms ended in different forms in HSE06 and r²SCAN, so part of their difference is one of structure.", "HSE06's charge 0 has opposed spins, and is a broken-symmetry state."], "conventions": "Edges, levels and orbitals count from each functional's own valence edge of Si, where that layer comes nearest to the defect. A formation energy has the Fermi level there, and exchanges atoms with Si. A solid element has its r²SCAN structure, a dense k-mesh, and no spin unless it's Cr, Mn, Fe, Co or Ni. Atoms keep their numbers in the clean stack. The near atoms' places count from the defect's centre, with z across the layers. Each is at its periodic image nearest that, so a bond may cross the cell's edge. An IAO charge is an atom's charge in our DFT code's intrinsic atomic orbitals. A distortion includes any shift of whole layers against each other, which so small a cell can exaggerate.", "the_site_in_the_clean_stack_in_HSE06": {"atoms": [{"atom": "Si24", "bonds_angstrom": ["Si 2.369", "Si 2.374", "Si 2.376", "Si 2.387"], "bond_angles_degrees": [105.5, 109.0, 109.3, 110.1, 110.4, 112.2], "iao_charge": 0.01}], "distances_between_its_neighbours_angstrom": [3.79, 3.87, 3.88, 3.89, 3.91, 3.94]}, "band_edges_eV": {"HSE06": {"Si": {"valence": 0.0, "conduction": 1.13}, "amorphous HfSiO₄": {"valence": -3.31, "conduction": 2.59}}, "HISS": {"Si": {"valence": 0.0, "conduction": 1.41}, "amorphous HfSiO₄": {"valence": -3.75, "conduction": 2.99}}, "TASK": {"Si": {"valence": 0.0, "conduction": 1.0}, "amorphous HfSiO₄": {"valence": -3.06, "conduction": 2.66}}, "r²SCAN": {"Si": {"valence": 0.0, "conduction": 0.76}, "amorphous HfSiO₄": {"valence": -2.76, "conduction": 1.99}}, "G₀W₀ from HSE06, in the bulk crystal, on HSE06's scale, with no like correction to the defect's levels": {"known_error": "G₀W₀'s edges aren't shown to be better than the hybrids'. It has no vertex terms or vibrations, its gap of Si is 1.41 eV, or 26% over the 1.12 measured at room temperature, and a start from r²SCAN made seven crystals' gaps 6 to 15% narrower.", "Si": {"valence": -0.55, "conduction": 0.86}}}, "lowest held charges as the Fermi level rises through the gap of Si": {"HSE06": ["+1", "0", "−1", "−2"], "HISS": ["+1", "0", "−1", "−2"], "TASK": ["0", "−1", "−2"], "r²SCAN": ["0", "−1"]}, "charge_transition_levels": [{"charges": "+1/0", "eV": {"HSE06": 0.03, "HISS": 0.13, "TASK": -0.11, "r²SCAN": -0.19}, "against Si": {"in the gap": ["HSE06", "HISS"], "under the valence edge": ["TASK", "r²SCAN"]}, "in_HSE06": {"both_charges_can_be_the_lowest": true, "from the edges of Si, eV": {"over_valence": 0.03, "under_conduction": 1.09}, "from the edges of amorphous HfSiO₄, eV": {"over_valence": 3.34, "under_conduction": 2.56}, "at the fixed atoms of charge +1": {"vertical_level_eV": 0.19, "relaxation_energy_eV": 0.16}, "eV in a cell of twice the area": 0.04}}, {"charges": "0/−1", "eV": {"HSE06": 0.65, "HISS": 1.0, "TASK": 0.36, "r²SCAN": 0.4}, "against Si": {"in the gap": ["HSE06", "HISS", "TASK", "r²SCAN"]}, "in_HSE06": {"both_charges_can_be_the_lowest": true, "note": "The two charges differ in their bonds, so the distortion and any relaxation energy include that rebonding, which may have a barrier.", "from the edges of Si, eV": {"over_valence": 0.65, "under_conduction": 0.48}, "from the edges of amorphous HfSiO₄, eV": {"over_valence": 3.95, "under_conduction": 1.95}, "at the fixed atoms of charge 0": {"vertical_level_eV": 0.83, "relaxation_energy_eV": 0.18}, "at the fixed atoms of charge −1": {"vertical_level_eV": 0.34, "relaxation_energy_eV": 0.31}, "eV in a cell of twice the area": 0.65}}, {"charges": "−1/−2", "eV": {"HSE06": 0.96, "HISS": 1.38, "TASK": 0.79, "r²SCAN": 0.77}, "against Si": {"in the gap": ["HSE06", "HISS", "TASK"], "over the conduction edge": ["r²SCAN"]}, "in_HSE06": {"both_charges_can_be_the_lowest": true, "mass_weighted_distortion_angstrom_root_u": 4.0, "from the edges of Si, eV": {"over_valence": 0.96, "under_conduction": 0.17}, "from the edges of amorphous HfSiO₄, eV": {"over_valence": 4.26, "under_conduction": 1.64}, "at the fixed atoms of charge −1": {"vertical_level_eV": 1.26, "relaxation_energy_eV": 0.3}, "at the fixed atoms of charge −2": {"vertical_level_eV": 0.63, "relaxation_energy_eV": 0.33}, "eV in a cell of twice the area": 0.93}}], "U = E(q+1) + E(q−1) − 2E(q), in eV, by q": {"0": {"HSE06": 0.61, "HISS": 0.87, "TASK": 0.47, "r²SCAN": 0.59}, "−1": {"HSE06": 0.31, "HISS": 0.38, "TASK": 0.44, "r²SCAN": 0.37}}, "charge_states": [{"charge": "+1", "formation_energy_eV": {"HSE06": 4.46, "HISS": 4.69, "r²SCAN": 4.44}, "in_HSE06": {"net_spin_moment_mu_B": 1, "atoms": [{"atom": "Si14", "bonds_angstrom": {"Si17": 2.42, "Si6": 2.501, "Si3": 2.561}, "bond_angles_degrees": [92.2, 98.9, 104.5], "iao_charge": -0.16, "iao_charge_in_the_clean_stack": -0.16}, {"atom": "Si32", "bonds_angstrom": {"Si19": 2.375, "Si35": 2.386, "Si40": 2.484}, "bond_angles_degrees": [97.9, 98.1, 108.0], "iao_charge": -0.03, "iao_charge_in_the_clean_stack": 0.0}, {"atom": "Si15", "bonds_angstrom": {"Si8": 2.331, "Si23": 2.347, "Si7": 2.354}, "bond_angles_degrees": [100.7, 104.3, 115.2], "iao_charge": -0.13, "iao_charge_in_the_clean_stack": -0.1}, {"atom": "Si29", "bonds_angstrom": {"Si38": 2.322, "Si39": 2.33, "Si21": 2.346}, "bond_angles_degrees": [112.6, 117.6, 119.8], "iao_charge": 0.2, "iao_charge_in_the_clean_stack": 0.0}], "distances_across_the_defect_angstrom": {"Si14–Si32": 2.85, "Si14–Si15": 3.84, "Si32–Si15": 3.92, "Si32–Si29": 3.96, "Si14–Si29": 4.0, "Si15–Si29": 4.42}, "largest_move_of_a_host_atom_angstrom": {"within 5 Å": 0.55, "beyond": 0.26}, "hirshfeld_spins": {"Si15": 0.52}, "hyperfine_couplings_MHz": [{"atom": "Si15", "isotope": "Si-29", "isotropic": -299.2, "principal_values": [-426.6, -236.6, -234.3]}, {"atom": "Si32", "isotope": "Si-29", "isotropic": -60.0, "principal_values": [-68.5, -56.6, -55.1]}, {"atom": "Si7", "isotope": "Si-29", "isotropic": -49.4, "principal_values": [-56.2, -47.4, -44.5]}, {"atom": "Si5", "isotope": "Si-29", "isotropic": -43.8, "principal_values": [-52.2, -40.3, -38.8]}], "localised_orbitals": [{"eV": -0.56, "spin": "up", "filling": 1.0, "share_on_the_near_atoms": 0.55, "largest_shares": {"Si15": 0.26, "Si14": 0.05}}, {"eV": 0.2, "spin": "down", "filling": 0.0, "share_on_the_near_atoms": 0.61, "largest_shares": {"Si29": 0.37}}, {"eV": 0.22, "spin": "up", "filling": 0.0, "share_on_the_near_atoms": 0.62, "largest_shares": {"Si29": 0.39}}, {"eV": 0.76, "spin": "down", "filling": 0.0, "share_on_the_near_atoms": 0.7, "largest_shares": {"Si15": 0.31, "Si32": 0.09, "Si14": 0.05}}], "included_correction_for_periodic_images_eV": 0.0, "near_atoms_angstrom": {"Si14": [1.41, -0.96, -0.92], "Si32": [1.35, 0.97, 1.18], "Si15": [-1.51, 1.47, -1.45], "Si29": [-1.56, -1.68, 1.66], "Si6": [0.21, -2.73, -2.23], "Si40": [0.03, 2.44, 2.68], "Si19": [2.63, 2.67, 0.11], "Si17": [2.7, -2.61, 0.29], "Si23": [-2.74, 2.63, 0.18], "Si35": [2.72, -0.06, 2.83], "Si21": [-2.76, -2.82, 0.01], "Si39": [-2.69, -0.06, 2.9], "Si38": [0.04, -2.8, 2.92], "Si3": [3.24, -0.12, -2.51], "Si8": [-0.44, 3.23, -2.53], "Si7": [-3.15, 0.36, -2.73], "Si10": [-4.07, -1.29, -1.22]}}, "change of HSE06's formation energy in a cell of twice the area, eV": -0.09, "higher_forms_without_the_electronic_search": {"HSE06": [{"eV_higher": 0.15, "net_spin_moment_mu_B": 1}], "r²SCAN": [{"eV_higher": 0.06, "net_spin_moment_mu_B": 1}, {"eV_higher": 0.14, "net_spin_moment_mu_B": 1}]}}, {"charge": "0", "formation_energy_eV": {"HSE06": 4.49, "HISS": 4.82, "r²SCAN": 4.25}, "in_HSE06": {"net_spin_moment_mu_B": 0, "atoms": [{"atom": "Si14", "bonds_angstrom": {"Si6": 2.36, "Si17": 2.401, "Si3": 2.421}, "bond_angles_degrees": [100.0, 101.4, 119.1], "iao_charge": -0.18, "iao_charge_in_the_clean_stack": -0.16}, {"atom": "Si32", "bonds_angstrom": {"Si40": 2.373, "Si35": 2.377, "Si19": 2.504}, "bond_angles_degrees": [99.0, 99.2, 106.3], "iao_charge": 0.0, "iao_charge_in_the_clean_stack": 0.0}, {"atom": "Si15", "bonds_angstrom": {"Si8": 2.328, "Si23": 2.368, "Si7": 2.369}, "bond_angles_degrees": [99.2, 104.0, 115.7], "iao_charge": -0.12, "iao_charge_in_the_clean_stack": -0.1}, {"atom": "Si29", "bonds_angstrom": {"Si38": 2.359, "Si39": 2.374, "Si21": 2.544}, "bond_angles_degrees": [100.4, 101.0, 106.1], "iao_charge": 0.0, "iao_charge_in_the_clean_stack": 0.0}], "distances_across_the_defect_angstrom": {"Si32–Si29": 2.89, "Si14–Si32": 3.77, "Si32–Si15": 3.9, "Si14–Si29": 3.92, "Si15–Si29": 3.94, "Si14–Si15": 4.07}, "largest_move_of_a_host_atom_angstrom": {"within 5 Å": 0.47, "beyond": 0.19}, "hirshfeld_spins": {"Si14": 0.48, "Si15": -0.46}, "localised_orbitals": [{"eV": -0.63, "spin": "up", "filling": 1.0, "share_on_the_near_atoms": 0.37, "largest_shares": {"Si14": 0.14, "Si3": 0.03, "Si9": 0.03, "Si11": 0.03}}, {"eV": 0.78, "spin": "down", "filling": 0.0, "share_on_the_near_atoms": 0.62, "largest_shares": {"Si29": 0.18, "Si32": 0.15, "Si19": 0.07, "Si21": 0.06}}, {"eV": 0.79, "spin": "up", "filling": 0.0, "share_on_the_near_atoms": 0.62, "largest_shares": {"Si32": 0.17, "Si29": 0.16, "Si21": 0.07, "Si19": 0.06}}, {"eV": 1.09, "spin": "up", "filling": 0.0, "share_on_the_near_atoms": 0.71, "largest_shares": {"Si15": 0.39, "Si14": 0.06}}], "included_correction_for_periodic_images_eV": 0.0, "near_atoms_angstrom": {"Si32": [1.0, 0.97, 1.54], "Si29": [-1.03, -1.09, 1.55], "Si14": [1.51, -1.3, -1.43], "Si15": [-1.49, 1.45, -1.42], "Si19": [2.47, 2.47, 0.18], "Si21": [-2.51, -2.61, 0.14], "Si17": [2.67, -2.6, 0.22], "Si23": [-2.74, 2.64, 0.21], "Si6": [0.22, -2.99, -2.45], "Si40": [-0.06, 2.61, 2.89], "Si39": [-2.64, -0.01, 2.91], "Si35": [2.65, -0.05, 2.91], "Si38": [0.03, -2.69, 2.92], "Si8": [-0.47, 3.25, -2.49], "Si7": [-3.14, 0.31, -2.69], "Si3": [3.36, -0.32, -2.65], "Si10": [-3.99, -1.3, -1.13]}}, "change of HSE06's formation energy in a cell of twice the area, eV": -0.08, "higher_forms_without_the_electronic_search": {"HSE06": [{"eV_higher": 0.18, "net_spin_moment_mu_B": 0}], "r²SCAN": [{"eV_higher": 0.08, "net_spin_moment_mu_B": 0}, {"eV_higher": 0.25, "net_spin_moment_mu_B": 0}, {"eV_higher": 1.74, "net_spin_moment_mu_B": 0, "new_bonds_angstrom": {"Si7–Si23": 2.48, "Si15–O125": 1.7}, "broken_bonds_angstrom": {"Si7–O125": 3.04, "Si15–Si23": 4.04}}]}}, {"charge": "−1", "formation_energy_eV": {"HSE06": 5.13, "HISS": 5.82, "r²SCAN": 4.65}, "in_HSE06": {"net_spin_moment_mu_B": 1, "atoms": [{"atom": "Si14", "bonds_angstrom": {"Si17": 2.443, "Si6": 2.49, "Si3": 2.53}, "bond_angles_degrees": [91.3, 97.2, 104.7], "iao_charge": -0.08, "iao_charge_in_the_clean_stack": -0.16}, {"atom": "Si32", "bonds_angstrom": {"Si19": 2.383, "Si35": 2.388, "Si40": 2.492}, "bond_angles_degrees": [96.8, 97.5, 107.9], "iao_charge": -0.01, "iao_charge_in_the_clean_stack": 0.0}, {"atom": "Si15", "bonds_angstrom": {"Si7": 2.338, "Si8": 2.369, "Si23": 2.38}, "bond_angles_degrees": [91.3, 97.1, 106.2], "iao_charge": -0.36, "iao_charge_in_the_clean_stack": -0.1}, {"atom": "Si29", "bonds_angstrom": {"Si38": 2.349, "Si39": 2.35, "Si21": 2.364}, "bond_angles_degrees": [106.5, 110.6, 112.7], "iao_charge": -0.03, "iao_charge_in_the_clean_stack": 0.0}], "distances_across_the_defect_angstrom": {"Si14–Si32": 2.8, "Si14–Si15": 3.52, "Si32–Si29": 3.66, "Si14–Si29": 3.67, "Si32–Si15": 3.74, "Si15–Si29": 3.89}, "new_bonds_angstrom": {"O116–Hf179": 2.79}, "largest_move_of_a_host_atom_angstrom": {"within 5 Å": 0.57, "beyond": 0.3}, "hirshfeld_spins": {"Si29": 0.46}, "hyperfine_couplings_MHz": [{"atom": "Si29", "isotope": "Si-29", "isotropic": -333.5, "principal_values": [-449.0, -276.2, -275.4]}, {"atom": "Si15", "isotope": "Si-29", "isotropic": -60.5, "principal_values": [-66.3, -58.2, -57.0]}, {"atom": "Si45", "isotope": "Si-29", "isotropic": -39.3, "principal_values": [-49.1, -35.1, -33.9]}, {"atom": "Si38", "isotope": "Si-29", "isotropic": -8.0, "principal_values": [-13.7, -6.1, -4.2]}], "localised_orbitals": [{"eV": 0.17, "spin": "up", "filling": 1.0, "share_on_the_near_atoms": 0.55, "largest_shares": {"Si29": 0.24, "Si14": 0.05, "Si3": 0.04}}, {"eV": 0.38, "spin": "up", "filling": 1.0, "share_on_the_near_atoms": 0.7, "largest_shares": {"Si15": 0.34, "Si7": 0.06}}, {"eV": 0.41, "spin": "down", "filling": 1.0, "share_on_the_near_atoms": 0.68, "largest_shares": {"Si15": 0.32, "Si7": 0.06, "Si32": 0.06}}, {"eV": 1.29, "spin": "down", "filling": 0.0, "share_on_the_near_atoms": 0.64, "largest_shares": {"Si29": 0.34}}, {"eV": 1.59, "spin": "up", "filling": 0.0, "share_on_the_near_atoms": 0.54, "largest_shares": {"Si14": 0.15, "Si32": 0.14, "Si40": 0.08, "Si48": 0.05}}, {"eV": 1.61, "spin": "down", "filling": 0.0, "share_on_the_near_atoms": 0.52, "largest_shares": {"Si14": 0.15, "Si32": 0.13, "Si40": 0.08, "Si48": 0.05}}], "included_correction_for_periodic_images_eV": 0.06, "near_atoms_angstrom": {"Si14": [1.37, -0.92, -0.94], "Si32": [1.36, 0.95, 1.14], "Si15": [-1.4, 1.21, -1.36], "Si29": [-1.37, -1.46, 1.46], "Si6": [0.2, -2.71, -2.22], "Si40": [0.02, 2.42, 2.65], "Si23": [-2.71, 2.56, 0.09], "Si17": [2.68, -2.59, 0.28], "Si19": [2.63, 2.68, 0.11], "Si21": [-2.74, -2.77, 0.05], "Si39": [-2.68, -0.1, 2.86], "Si35": [2.72, -0.06, 2.83], "Si38": [-0.02, -2.77, 2.87], "Si8": [3.14, -2.44], "Si3": [3.21, -0.13, -2.48], "Si7": [-3.15, 0.44, -2.7], "Si10": [-4.06, -1.26, -1.23]}}, "change of HSE06's formation energy in a cell of twice the area, eV": -0.08, "higher_forms_without_the_electronic_search": {"r²SCAN": [{"eV_higher": 0.06, "net_spin_moment_mu_B": 1, "new_bonds_angstrom": {"O116–Hf179": 2.73}}, {"eV_higher": 1.67, "net_spin_moment_mu_B": 1, "new_bonds_angstrom": {"Si7–Si23": 2.47, "Si15–O125": 1.72}, "broken_bonds_angstrom": {"Si7–O125": 3.04, "Si15–Si23": 4.04}}]}}, {"charge": "−2", "formation_energy_eV": {"HSE06": 6.09, "HISS": 7.2, "r²SCAN": 5.43}, "in_HSE06": {"net_spin_moment_mu_B": 0, "atoms": [{"atom": "Si14", "bonds_angstrom": {"Si17": 2.431, "Si3": 2.463, "Si6": 2.465}, "bond_angles_degrees": [91.8, 98.3, 106.9], "iao_charge": -0.12, "iao_charge_in_the_clean_stack": -0.16}, {"atom": "Si32", "bonds_angstrom": {"Si35": 2.414, "Si19": 2.488, "Si40": 2.527}, "bond_angles_degrees": [91.2, 95.2, 100.1], "iao_charge": 0.04, "iao_charge_in_the_clean_stack": 0.0}, {"atom": "Si15", "bonds_angstrom": {"Si7": 2.334, "Si8": 2.368, "Si23": 2.378}, "bond_angles_degrees": [91.5, 97.1, 107.3], "iao_charge": -0.35, "iao_charge_in_the_clean_stack": -0.1}, {"atom": "Si29", "bonds_angstrom": {"Si39": 2.366, "Si38": 2.371, "Si21": 2.441}, "bond_angles_degrees": [100.6, 101.4, 102.2], "iao_charge": -0.17, "iao_charge_in_the_clean_stack": 0.0}], "distances_across_the_defect_angstrom": {"Si14–Si32": 2.79, "Si32–Si29": 2.99, "Si14–Si29": 3.57, "Si32–Si15": 3.59, "Si14–Si15": 3.64, "Si15–Si29": 3.7}, "new_bonds_angstrom": {"O116–Hf179": 2.71}, "largest_move_of_a_host_atom_angstrom": {"within 5 Å": 0.68, "beyond": 0.33}, "localised_orbitals": [{"eV": 0.67, "spin": "both", "filling": 1.0, "share_on_the_near_atoms": 0.68, "largest_shares": {"Si15": 0.22, "Si29": 0.11, "Si14": 0.04, "Si32": 0.04}}, {"eV": 0.7, "spin": "both", "filling": 1.0, "share_on_the_near_atoms": 0.64, "largest_shares": {"Si15": 0.14, "Si29": 0.11, "Si14": 0.08, "Si32": 0.05}}, {"eV": 1.76, "spin": "both", "filling": 0.0, "share_on_the_near_atoms": 0.37, "largest_shares": {"Si14": 0.08, "Si32": 0.08, "Si40": 0.05, "Si48": 0.03}}], "included_correction_for_periodic_images_eV": 0.17, "near_atoms_angstrom": {"Si32": [1.14, 0.77, 1.11], "Si14": [1.46, -0.95, -1.05], "Si29": [-1.11, -1.17, 1.42], "Si15": [-1.42, 1.25, -1.36], "Si6": [0.22, -2.72, -2.24], "Si40": [-0.01, 2.42, 2.65], "Si19": [2.55, 2.58, 0.14], "Si21": [-2.6, -2.63, 0.14], "Si17": [2.7, -2.59, 0.25], "Si23": [-2.73, 2.58, 0.11], "Si35": [2.65, -0.08, 2.8], "Si39": [-2.66, -0.11, 2.86], "Si38": [-0.05, -2.72, 2.86], "Si8": [-0.54, 3.18, -2.42], "Si3": [3.29, -0.23, -2.53], "Si7": [-3.17, 0.46, -2.69], "Si10": [-4.01, -1.24, -1.17]}}, "change of HSE06's formation energy in a cell of twice the area, eV": -0.11, "higher_forms_without_the_electronic_search": {"r²SCAN": [{"eV_higher": 0.61, "net_spin_moment_mu_B": 0, "new_bonds_angstrom": {"Si6–Si17": 2.44, "Si14–Si15": 2.6, "Si14–O124": 1.7}, "broken_bonds_angstrom": {"Si6–O124": 2.92, "Si14–Si17": 4.08}}]}}], "HSE06's levels beyond that range, without the electronic search, eV": {"+2/+1": -0.57}, "charges_tried_and_not_held": {"HSE06": {"−3": "an electron lay in the stack's own empty states, wholly or in part"}, "r²SCAN": {"−3": "an electron lay in the stack's own empty states, wholly or in part", "−4": "an electron lay in the stack's own empty states, wholly or in part"}}, "agreement_of_the_functionals": {"formation_energies_of_one_sign": "4 of 4"}, "run_times": ["r²SCAN relaxation in our DFT code (234 atoms): 97 s on 16 vCPUs (AMD EPYC).", "search of the defect's forms with the learned potential PET-MAD, 2 runs (233 atoms): 299 to 352 s each on 16 vCPUs (AMD EPYC, Intel Xeon).", "r²SCAN single point with a search for lower states in our DFT code (234 atoms): 191 s on 16 vCPUs (AMD EPYC).", "r²SCAN rough single points on the proposed forms in our DFT code, 8 runs (233 atoms): 38 to 206 s each on 16 vCPUs (AMD EPYC 9755, Intel Xeon 6975P-C).", "r²SCAN relaxation in our DFT code, 68 runs (233 to 234 atoms): 11 to 34 s each on one H100.", "relaxations with a learned potential, and not DFT, 10 runs (233 atoms): 7 to 18 s each on one shared H100.", "r²SCAN single point with a search for lower states in our DFT code, 11 runs (233 atoms): 14 to 41 s each on one H100.", "HSE06 relaxation in our DFT code (234 atoms): 419 s on 16 vCPUs (AMD EPYC).", "HSE06 single point with a search for lower states in our DFT code (234 atoms): 46 s on one H200.", "HSE06 relaxation in our DFT code, 13 runs (233 to 467 atoms): 19 to 93 s each on one H100.", "HSE06 single point with a search for lower states in our DFT code, 9 runs (233 atoms): 44 to 163 s each on one H100.", "HISS single point with a search for lower states in our DFT code, 5 runs (233 to 234 atoms): 59 to 94 s each on one H100.", "TASK single point with a search for lower states in our DFT code, 4 runs (233 atoms): 14 to 22 s each on one H100.", "TASK single point with a search for lower states in our DFT code (234 atoms): 209 s on 16 vCPUs (AMD EPYC).", "HSE06 relaxation in our DFT code (468 atoms): 43 s on one H200."]}